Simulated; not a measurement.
{"material": "amorphous Al₅₀Ti₅₀ oxide", "family": "amorphous high-κ oxides", "design": {"base": "Al", "second": "Ti", "second_percent": 50, "third": null, "third_percent": 0, "fourth": null, "fourth_percent": 0, "nitrogen": 0}, "nominal_atomic_percent": {"Al": 18.18, "O": 63.64, "Ti": 18.18}, "method": "One cell of this glass, which learned potentials quenched from the melt and DFT then relaxed. One cell's values scatter about the glass's. Springs kept the hot anions from pairing. So fast a quench leaves more disorder than a real glass has, and the composition may really crystallise or unmix. VASP then calculated the cells in r²SCAN+rVV10 at one k-point, without spin. A cell counts as relaxed if no force is over 0.15 eV/Å. A learned potential proposes how the ions follow a strain or a field, and directions in which it slides are pinned. That can leave one cell's modulus a fifth too high. The moduli are Voigt's averages, an upper bound. Neighbours are counted within 1.32 times the cation's usual distance to its three nearest anions, and their means are over the cations. The mean bond length averages each kind of bond's median. The formation energy is from the elements' crystals and molecules, whose runs had their own cutoff and k-meshes, with no correction. The electrons' responses are plain r²SCAN's. The spectrum is of independent electrons on a finer mesh, with the empty bands raised by HSE06's shift. Tauc's line is fitted where α is 30,000 to 200,000 per cm, and no gap is given where it ends well below the cells' lowest transitions. The index is at 633 nm, from ε∞ in a finite field, with that spectrum's dispersion.", "check_against_measurements": {"summary": "Against measurements on dense films and bulk glasses of oxides and oxynitrides, this method's mean error, and its root-mean-square error in a change, were: density 1% low and 5% (45 cases); Young's modulus 18% low and 21% (29 cases); index 1% high and 3% (34 cases); dielectric constant κ 3% low and 37% (76 cases); Tauc gap 13% low and 23% (31 cases, and 1 with no value). Over amorphous materials of all sorts, they were 1% high and 2% for 50 bond lengths, and 1% high and 13% for 53 coordination numbers. No formation energy or thermal conductivity was compared.", "properties": {"density": {"bar": "met", "least_change_taken_as_resolved": "12%"}, "Young's modulus": {"bar": "missed, with an error in a change of 21% (23% among films), against a bar of 11% and 64% for predicting no change", "least_change_taken_as_resolved": "26%"}, "refractive index": {"bar": "missed, with an error in a change of 4.1% among films, against a bar of 3.5% and 19% for predicting no change", "least_change_taken_as_resolved": "7%"}, "dielectric constant κ": {"bar": "missed, with an error in a change of 37% (45% among films), against a bar of 15% and 90% for predicting no change", "least_change_taken_as_resolved": "57%"}, "Tauc gap": {"bar": "missed, with an error in a change of 23%, against a bar of 9% and 39% for predicting no change", "least_change_taken_as_resolved": "26%"}, "mean bond length": {"bar": "missed, with an error in a change of 2.7% among films, against a bar of 2% and 22% for predicting no change", "least_change_taken_as_resolved": "4%"}, "mean coordination number": {"bar": "missed, with an error in a change of 13% (15% among films), against a bar of 10% and 69% for predicting no change", "least_change_taken_as_resolved": "17%"}}}, "atoms_in_the_cell": {"Al": 18, "O": 63, "Ti": 18}, "density_g_per_cm3": 3.654, "youngs_modulus_gpa": 148.066, "mean_coordination": 5.333, "mean_bond_length_angstrom": 1.899, "formation_energy_ev_per_atom": -3.277, "bulk_modulus_gpa": 115.409, "shear_modulus_gpa": 57.561, "failures": [], "structure_from_the_learned_potential": {"cubic_cell_side_angstrom": 10.24, "positions_angstrom": {"Al": [[3.886, 1.262, 3.265], [7.523, 1.391, 7.815], [4.541, 5.483, 5.024], [6.313, 6.418, 2.622], [6.151, 0.514, 0.508], [1.198, 4.776, 2.188], [2.169, 3.077, 4.93], [2.599, 7.312, 1.944], [4.959, 9.008, 2.727], [7.287, 0.85, 2.937], [2.241, 0.994, 0.259], [7.597, 5.07, 4.909], [7.449, 8.338, 4.751], [10.077, 3.128, 0.162], [6.251, 7.258, 7.048], [2.195, 3.93, 9.282], [1.07, 6.086, 7.139], [9.341, 0.152, 0.374]], "O": [[0.41, 3.27, 8.673], [10.12, 9.603, 1.93], [0.06, 5.979, 2.639], [1.268, 4.117, 0.558], [3.874, 2.914, 2.393], [6.11, 4.242, 5.427], [2.315, 9.68, 9.633], [5.127, 5.245, 3.266], [7.683, 10.141, 4.323], [0.923, 2.544, 6.072], [3.863, 7.042, 4.426], [7.904, 3.176, 7.9], [2.371, 5.173, 7.984], [3.578, 3.99, 5.376], [5.037, 1.616, 4.68], [8.722, 1.49, 6.403], [4.798, 6.114, 6.746], [0.375, 1.412, 0.326], [7.728, 7.625, 8.241], [7.843, 0.65, 1.232], [2.813, 2.246, 9.35], [3.082, 7.343, 9.174], [3.039, 9.329, 6.308], [7.631, 5.3, 3.077], [3.936, 8.335, 1.463], [4.64, 9.929, 8.08], [0.444, 7.5, 7.997], [8.851, 7.882, 3.697], [8.362, 3.724, 0.053], [6.287, 8.02, 3.286], [6.082, 3.666, 0.965], [2.8, 5.578, 2.168], [0.441, 0.028, 7.238], [7.605, 2.563, 3.18], [6.122, 8.995, 0.165], [5.599, 0.47, 2.323], [6.361, 1.666, 9.352], [5.971, 8.774, 6.014], [3.793, 4.693, 10.012], [9.906, 8.934, 9.789], [3.504, 1.548, 6.82], [8.234, 7.245, 0.959], [8.872, 3.897, 5.109], [2.504, 0.67, 2.009], [0.915, 9.714, 4.938], [9.621, 3.467, 2.02], [4.355, 0.602, 0.07], [8.394, 0.18, 8.78], [5.306, 7.545, 8.645], [1.739, 8.305, 3.152], [1.199, 3.768, 3.664], [5.729, 6.336, 0.991], [6.358, 5.446, 8.938], [7.211, 6.652, 5.568], [5.057, 3.346, 7.989], [9.911, 5.096, 6.967], [1.209, 7.316, 0.844], [4.053, 9.697, 4.059], [1.594, 6.782, 5.664], [9.907, 1.186, 3.772], [8.658, 8.855, 6.185], [6.024, 1.28, 6.842], [2.414, 1.421, 4.376]], "Ti": [[1.138, 10.21, 3.085], [4.784, 10.181, 5.948], [5.097, 2.879, 6.058], [7.686, 3.831, 1.878], [2.503, 8.074, 4.92], [9.714, 3.361, 7.098], [6.835, 7.244, 10.053], [9.694, 2.975, 3.793], [9.681, 7.569, 2.204], [4.479, 1.543, 8.568], [9.319, 0.147, 5.417], [1.827, 0.588, 6.3], [4.263, 8.919, 9.581], [1.34, 8.13, 9.509], [6.7, 3.734, 9.242], [4.341, 4.451, 1.705], [4.193, 5.892, 8.567], [9.134, 8.797, 8.025]]}}, "structure_relaxed_by_dft": {"cubic_cell_side_angstrom": 10.229, "positions_angstrom": {"Al": [[3.886, 1.264, 3.264], [7.52, 1.391, 7.806], [4.564, 5.464, 5.003], [6.347, 6.422, 2.563], [6.152, 0.505, 0.501], [1.211, 4.768, 2.194], [2.175, 3.064, 4.938], [2.596, 7.321, 1.943], [4.958, 9.004, 2.719], [7.279, 0.856, 2.934], [2.262, 0.999, 0.266], [7.596, 5.061, 4.892], [7.426, 8.326, 4.746], [10.073, 3.12, 0.164], [6.247, 7.243, 7.04], [2.185, 3.927, 9.263], [1.042, 6.083, 7.127], [9.336, 0.151, 0.37]], "O": [[0.42, 3.266, 8.666], [10.113, 9.579, 1.926], [0.061, 5.963, 2.645], [1.279, 4.111, 0.564], [3.887, 2.92, 2.389], [6.106, 4.237, 5.398], [2.296, 9.674, 9.64], [5.143, 5.262, 3.238], [7.659, 10.128, 4.315], [0.926, 2.533, 6.075], [3.865, 7.021, 4.446], [7.896, 3.172, 7.887], [2.351, 5.175, 7.965], [3.59, 3.978, 5.357], [5.049, 1.592, 4.684], [8.717, 1.488, 6.395], [4.803, 6.088, 6.736], [0.39, 1.405, 0.33], [7.703, 7.626, 8.231], [7.84, 0.648, 1.233], [2.827, 2.25, 9.341], [3.062, 7.346, 9.167], [3.028, 9.325, 6.296], [7.635, 5.286, 3.064], [3.931, 8.344, 1.454], [4.608, 9.921, 8.065], [0.426, 7.485, 8.003], [8.849, 7.897, 3.705], [8.353, 3.685, 0.049], [6.276, 8.004, 3.277], [6.079, 3.692, 0.946], [2.804, 5.589, 2.164], [0.446, 10.227, 7.26], [7.576, 2.567, 3.177], [6.121, 8.985, 0.137], [5.594, 0.473, 2.31], [6.354, 1.659, 9.346], [5.96, 8.756, 6.013], [3.79, 4.693, 9.977], [9.861, 8.899, 9.792], [3.503, 1.559, 6.809], [8.169, 7.192, 1.02], [8.871, 3.891, 5.111], [2.504, 0.686, 2.016], [0.886, 9.726, 4.941], [9.617, 3.462, 2.017], [4.347, 0.596, 0.072], [8.402, 0.195, 8.78], [5.283, 7.527, 8.629], [1.768, 8.321, 3.163], [1.214, 3.749, 3.66], [5.677, 6.337, 0.96], [6.394, 5.454, 8.926], [7.205, 6.639, 5.558], [5.068, 3.349, 7.975], [9.869, 5.096, 6.98], [1.2, 7.317, 0.861], [4.06, 9.688, 4.054], [1.558, 6.789, 5.654], [9.879, 1.19, 3.741], [8.63, 8.856, 6.183], [6.018, 1.271, 6.848], [2.422, 1.411, 4.383]], "Ti": [[1.132, 10.201, 3.077], [4.782, 10.171, 5.939], [5.102, 2.872, 6.052], [7.683, 3.815, 1.866], [2.511, 8.06, 4.922], [9.685, 3.357, 7.097], [6.821, 7.218, 10.023], [9.696, 2.975, 3.793], [9.654, 7.547, 2.208], [4.475, 1.537, 8.554], [9.297, 0.14, 5.398], [1.817, 0.587, 6.315], [4.247, 8.903, 9.576], [1.33, 8.126, 9.51], [6.685, 3.732, 9.233], [4.344, 4.466, 1.693], [4.177, 5.889, 8.547], [9.128, 8.79, 8.017]]}}, "run_times": ["melt and quench on the learned potential PET-MAD-S 1.6, 6 runs (99 atoms): 3,532 to 7,170 s each on 4 vCPUs (AMD EPYC, Intel Xeon).", "r²SCAN+rVV10 relaxation in VASP, 6 runs (99 atoms): 620 to 3,032 s each on 16 vCPUs (AMD EPYC, Intel Xeon).", "r²SCAN response to a field in VASP, 4 runs (99 atoms): 772 to 1,514 s each on 16 vCPUs (AMD EPYC, Intel Xeon).", "r²SCAN+rVV10 force constants in VASP, 4 runs (99 atoms): 579 to 993 s each on 16 vCPUs (AMD EPYC, Intel Xeon).", "r²SCAN+rVV10 elastic constants in VASP, 6 runs (99 atoms): 749 to 2,638 s each on 16 vCPUs (AMD EPYC, Intel Xeon).", "HSE06 levels in VASP, 4 runs (99 atoms): 141 to 248 s each on 16 vCPUs (AMD EPYC, Intel Xeon).", "r²SCAN optical spectrum in VASP, 4 runs (99 atoms): 389 to 445 s each on 16 vCPUs (AMD EPYC, Intel Xeon)."]}